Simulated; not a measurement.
{"formula": "Tl3TaS4", "space_group": "I-43m", "property": "the paramagnet's gap, local moments and mass enhancement, from its d electrons' repulsion", "method": {"name": "DFT+DMFT, starting from the crystal as relaxed in r²SCAN+rVV10", "program": "w2dynamics 1.1.5; Quantum ESPRESSO 7.5; TRIQS 4.0.2", "settings": {"double_counting": "fixed", "kelvin": 600, "anion_u": true}, "run_in": "r²SCAN+DMFT at 600 K with a fixed double counting", "by_quantity": ["band gap: r²SCAN+DMFT at 600 K with a fixed double counting, paramagnetic"], "in_general": "Dynamical mean-field theory solves open d shells' density–density repulsion by quantum Monte Carlo, without magnetic order, spin–orbit coupling or correlations between atoms. It starts from DFT, with a fixed U lowering anions' p levels. U is from linear response (±0.5 eV), and J 70% of the atom's. Gaps are mostly within 1 eV of measurement (Fe₂O₃'s is nearly doubled), γ within about threefold. Some Mott insulators stay metallic. Its bands are r²SCAN's, or PBEsol's if that loop fails, lets a d count run away or loses a high spin. In our tests its gaps on r²SCAN's and PBEsol's bands differed by up to about 0.8 eV, either way. On r²SCAN's its γ was lower in 9 of 10 metals, typically by 15%, and so further below measurement in 8. On r²SCAN's bands over a third of the high-spin oxides of Mn, Fe and Co didn't settle, and so got no values. On PBEsol's, the fluoride MnF₂'s gap is 2 to 4 eV too narrow. Quantum ESPRESSO gives the bands and U. TRIQS gives the orbitals and lattice sums, and w2dynamics the Monte Carlo, which TRIQS repeats. Our own scripts run the loop, fit the self-energy, and derive gaps, masses and γ.", "caveats": ["A broad band may give none, though it holds many states. The gap is found from a self-energy that is continued from imaginary frequencies, so gaps that differ by under about 0.4 eV may differ only by noise.", "Hund's coupling, the double counting and the use of a U on anions were chosen here to suit measured gaps, masses and heat capacities, perhaps including this crystal's."]}, "values": {"paramagnet's_state_by_DMFT_(insulator_semimetal_bad_metal_damped_metal_or_Fermi_liquid)": "insulator", "paramagnet's_gap_by_DMFT_in_eV": 3.0, "magnetic_ions'_share_of_the_states_at_the_poorer_edge_of_the_gap_by_DMFT_taken_as_0_if_there_is_no_gap_or_a_wide_band_sets_it_in_%": 0, "mass_enhancement_by_DMFT": null, "electronic_heat_capacity_coefficient_γ_by_DMFT_per_formula_unit_in_mJ/(mol_K²)": null, "paramagnet's_largest_lasting_local_moment_along_one_axis_by_DMFT_in_μB": 0, "largest_instantaneous_local_moment_along_one_axis_by_DMFT_in_μB": 1.58}, "structure": {"cell": {"a": 7.652}, "sites": [["Tl", "6b", 0, 0.5, 0.5], ["Ta", "2a", 0, 0, 0], ["S", "8c", 0.1718, 0.1718, 0.1718]], "relaxed_in": "r²SCAN+rVV10", "starting_structure": "a measured one from the Crystallography Open Database"}, "notes_on_the_results": {"notes": ["DFT+DMFT of the paramagnet at 600 K, by w2dynamics and TRIQS on Quantum ESPRESSO's r²SCAN bands without spin (with a GGA's pseudopotentials). The p levels are lowered by a fixed U, from linear response in other compounds: 3 eV on S. The d shells have U from linear response in PBEsol and J at 70% of the free atom's: 2.4 and 0.45 eV for Ta. Spin–orbit coupling is left out, though in Ta it can decide the state. The double counting is fixed at the bands' own d counts, which holds the shells near those, in place of the density's feedback.", "The paramagnet is an insulator, with a gap of 3.0 eV, where the bands have a gap of 3.0 eV. In their nearest 0.5 eV, the main bodies of states are 8% Ta d on the filled side and 28% Ta d on the empty one.", "Ta's d shell holds 3.34 electrons with its share of the bonds (3.38 in the bands), and that number fluctuates by ±1.19. Electrons in each orbital, lowest level first: e 0.63 × 2; t₂ 0.69 × 3.", "Ta's moment is 1.58 μB at any instant, as a root mean square along one axis, and 0.00 μB of that lasts rather than being screened. Its d states peak at about −3.3, +2.0 and +3.3 eV from the middle of the gap. Peaks that lie over 1 eV away are rough, and may merge. A broad band may give none, though it holds many states. The gap is found from a self-energy that is continued from imaginary frequencies, so gaps that differ by under about 0.4 eV may differ only by noise."]}, "run_times": {"this_calculation": ["Quantum ESPRESSO, DFPT@PBEsol linear-response Hubbard U with its ground state (8 atoms, 1 perturbed atom, coarse k- and q-meshes): 24 s on 16 vCPUs (AMD EPYC)."]}}